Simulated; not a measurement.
{"formula": "LiMoO2(PO4)", "space_group": "P2_1/c", "property": "relaxed structure and formation energy", "method": {"name": "r²SCAN", "program": "dft", "known_error": "On oxides and halides in our tests, it missed measured formation enthalpies by 0.07 eV per atom and volumes by 1% on average. Its competing phases and elements may have used one too. Put on one zero, their energies agreed within 0.13 meV per atom in nine of ten, but about one magnetic run in fifty ended in another state."}, "notes": ["A learned potential took the relaxation's first steps, and DFT finished it. No distortion of lower symmetry was looked for, except any that an order of spins or orbitals brings, so the crystal may be unstable against one.", "The hull is built from a list of measured and predicted phases of these elements, in the same method. Most of those were relaxed by a learned potential and then loosely by DFT, which in a few left the potential's cell as it was.", "In our tests the cohesive energies of 22 transition metals missed by 0.4 eV per atom on average, and a compound carries its elements' errors in proportion.", "A label such as O1 counts that element's sites, in the structure's order.", "The formation energy is relative to bcc Li, bcc Mo, black P (measured enthalpies usually start from red P or else from white P, which lies higher) and O₂ molecules.", "In a wide-gap oxide of Ti, V, Nb, Ta, Mo or W, the gap in r²SCAN is typically 0 to 15% below the measured edge of absorption, by our tests."], "structure": {"cell": {"a": 6.343, "b": 7.617, "c": 9.323, "beta": 94.7}, "sites": [["Li", "4e", 0.0489, 0.1747, 0.4591], ["Mo", "4e", 0.2379, 0.0339, 0.8037], ["P", "4e", 0.253, 0.047, 0.1645], ["O", "4e", 0.0717, 0.5882, 0.6569], ["O", "4e", 0.159, 0.0048, 0.6231], ["O", "4e", 0.2256, 0.1801, 0.2837], ["O", "4e", 0.2279, 0.6695, 0.3738], ["O", "4e", 0.2648, 0.1404, 0.0202], ["O", "4e", 0.4602, 0.5595, 0.7007]], "relaxed_in": "r²SCAN", "before_relaxation": {"source": "a measured one from the Crystallography Open Database", "space_group": "P2_1/c", "cell": {"a": 6.344, "b": 7.595, "c": 9.343, "beta": 94.55}, "sites": [["Li", "4e", 0.0471, 0.1787, 0.4597], ["Mo", "4e", 0.2378, 0.0326, 0.8047], ["P", "4e", 0.2549, 0.0475, 0.1644], ["O", "4e", 0.071, 0.5861, 0.6579], ["O", "4e", 0.165, 0.0001, 0.6248], ["O", "4e", 0.2273, 0.1821, 0.2826], ["O", "4e", 0.2314, 0.6714, 0.3748], ["O", "4e", 0.2651, 0.1408, 0.02], ["O", "4e", 0.4587, 0.5619, 0.6998]]}}, "values": {"formation_energy_eV_per_atom": -2.297, "energy_above_hull_meV_per_atom": 0, "cohesive_energy_eV_per_atom": 5.37, "band_gap_eV": 3.12, "gap_is_direct": false, "least_direct_gap_eV": 3.18, "density_g_per_cm3": 3.4, "volume_Å3_per_atom": 12.47, "magnetic_order": "none", "dimensions_of_bonding": 3, "is_polar": false, "nearest_neighbours_Å": {"P–O": 1.53, "Mo–O": 1.68, "Li–O": 2.01}, "neighbours": {"Li": "6 O (5 at 2.01 to 2.21 and 1 at 2.71 Å)", "Mo": "6 O at 1.68 to 2.19 Å [MoO₆ octahedron, uneven bonds, angles 73 to 104°]", "P": "4 O (2 at 1.53, 1 at 1.54 and 1 at 1.56 Å)", "O1, O3 and O5": "1 P at 1.53 to 1.54 Å, 1 Mo at 2.07 to 2.19 Å and 1 Li at 2.01 to 2.21 Å", "O2": "1 Mo at 1.73 Å and 2 Li at 2.01 and 2.08 Å", "O4": "1 Mo at 1.68 Å and 1 Li at 2.71 Å", "O6": "1 P at 1.56 Å and 1 Mo at 1.93 Å (P–O–Mo 140°)"}, "shortest_distances_of_other_pairs_Å": {"Li–Li": 2.85, "Li–Mo": 2.96}, "lowest_mixture_of_other_formulas": [{"formula": "LiPO3", "space_group": "P2/c", "share_of_atoms": 0.556, "formation_energy_eV_per_atom": -2.458}, {"formula": "MoO3", "space_group": "P2_1/c", "share_of_atoms": 0.444, "formation_energy_eV_per_atom": -2.069, "structure_is_from": "the Materials Project"}], "energy_above_that_mixture_meV_per_atom": -11}, "measured": ["Measured at an unlisted temperature: a = 6.344 Å, b = 7.595 Å, c = 9.343 Å and β = 94.55° (Liu et al., Dalton Transactions, 2019; COD 7701360). The relaxed volume is the same. In the measured cell, the relaxed fractional coordinates put every atom within 0.06 Å of its measured place.", "Measured: volume 12.47 Å³/atom (293 K, diffraction)."], "notes_on_the_results": {"notes": ["Through its 6 O, Li shares a face with 1 Mo, an edge with 1 Li, and corners with 3 Mo and 3 P. Through its 6 O, Mo shares a face with 1 Li, and corners with 3 Li and 4 P. Through its 4 O, P shares corners with 3 Li and 4 Mo.", "The MoO₃ in the mixture lies 28 meV per atom below a measured form, which is in space group Pnma (COD 9014987).", "Another structure of this formula, a measured one (COD 7701361) in space group Pbcn, lies 2 meV per atom above the crystal, which counts as a tie, and its volume is about 7% larger.", "The relaxed crystal is itself among the listed phases, and the Materials Project or the COD lists a sample in its space group.", "No moments survive from a start with parallel spins.", "The band gap is indirect, from Γ to a point near k = (0.42, 0, −0.48). The least direct gap lies at Γ. Here k is in the reciprocal axes of the conventional cell."]}, "run_times": {"relaxation_and_ground_state": ["The learned potential PET-MAD, first guess at the structure, which DFT may not use (36 atoms): 17 s on 4 vCPUs (Intel Xeon).", "r²SCAN single point, 2 runs (36 atoms): 13 s (24 k-points, spin-polarised) and 21 s (90 k-points) on 16 vCPUs (AMD EPYC).", "r²SCAN relaxation (36 atoms, 24 k-points, 7 steps): 16 s on 16 vCPUs (AMD EPYC).", "r²SCAN single point with band energies, 3 runs (36 atoms, 24 k-points): from 8 s (bands at 10 k-points) to 27 s (bands at 74 k-points) on 16 vCPUs (AMD EPYC), summing to 47 s.", "Together these used 27 vCPU-minutes."]}}